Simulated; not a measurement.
{"formula": "C13H18N2O", "space_group": "P2_1", "property": "effective masses", "method": {"name": "r²SCAN+rVV10 without spin–orbit coupling or phonons, as the bare bands' conductivity masses, averaged over each edge's carriers at 300 K", "program": "The DFT code and BoltzTraP2 26.3.1"}, "notes": ["A carrier's mass is the harmonic mean over directions.", "The distance to the next band is the least at one k-point, among the states within 0.1 eV of the edge.", "A density-of-states mass gives the effective density of states at 300 K, and can lie under the conductivity mass where a band isn't parabolic.", "Values are capped at 50 mₑ. A heavier mass is only rough, and the interpolation's noise can make it far too light.", "Coordinates of k are in the reciprocal axes of the conventional cell.", "The remaining notes are on the crystal's structure and ground state.", "In a crystal of molecules, the gap in r²SCAN+rVV10 was typically 35 to 45% narrower than by G₀W₀ in our tests."], "structure": {"cell": {"a": 5.859, "b": 6.782, "c": 13.863, "beta": 95.72}, "sites": [["C", "2a", 0.0135, -0.0046, 0.141], ["C", "2a", 0.0467, 0.5, 0.7526], ["C", "2a", 0.068, 0.8617, 0.4121], ["C", "2a", 0.1034, 0.3237, 0.3075], ["C", "2a", 0.1262, 0.8922, 0.3177], ["C", "2a", 0.178, 0.8859, 0.9155], ["C", "2a", 0.2008, 0.5202, 0.9284], ["C", "2a", 0.216, 0.7653, 0.4809], ["C", "2a", 0.2926, 0.9494, 0.8264], ["C", "2a", 0.3048, 0.7902, 0.7491], ["C", "2a", 0.338, 0.8244, 0.2941], ["C", "2a", 0.4277, 0.6985, 0.4566], ["C", "2a", 0.4878, 0.7289, 0.3635], ["H", "2a", -0.007, 0.8717, 0.8987], ["H", "2a", 0.0957, 0.4155, 0.5687], ["H", "2a", 0.0788, 0.8496, 0.1248], ["H", "2a", 0.0516, 0.4511, 0.3485], ["H", "2a", 0.1464, 0.1041, 0.1301], ["H", "2a", 0.166, 0.7402, 0.5532], ["H", "2a", 0.1783, 0.3813, 0.2433], ["H", "2a", 0.2004, 0.0791, 0.7959], ["H", "2a", 0.2088, 0.4191, 0.7521], ["H", "2a", 0.2062, 1.0007, 0.9705], ["H", "2a", 0.2394, 0.2474, 0.3523], ["H", "2a", 0.3791, 0.8581, 0.6875], ["H", "2a", 0.3887, 0.8445, 0.2216], ["H", "2a", 0.3472, 0.1782, 0.6555], ["H", "2a", 0.4253, 0.675, 0.7761], ["H", "2a", 0.4241, 0.7142, 0.9963], ["H", "2a", 0.4682, 0.9985, 0.8489], ["H", "2a", 0.4558, 0.1221, 0.4903], ["O", "2a", 0.3125, 0.3718, 0.9565], ["N", "2a", 0.0909, 0.6938, 0.7133], ["N", "2a", 0.2683, 0.702, 0.9571]], "relaxed_in": "r²SCAN+rVV10", "starting_structure": "a measured one from the Crystallography Open Database"}, "values": {"electron_mass_mₑ": 9.6, "electron_masses_by_direction_mₑ": {"along b": 4.8, "along a": 10, "normal to the ab plane": "over 50"}, "electron_density_of_states_mass_mₑ": 7.7, "effective_density_of_conduction_states_at_300_K_per_cm3": 5.3e+20, "conduction_bottom_at": "near k = (0.37, 0, −0.54)", "distance_to_the_next_conduction_band_eV": 0.01, "hole_mass_mₑ": 11, "hole_masses_by_direction_mₑ": {"at 2° from c": 6.0, "along b": 16, "at 2° from the normal to the bc plane": 25}, "hole_density_of_states_mass_mₑ": 12, "effective_density_of_valence_states_at_300_K_per_cm3": 1.1e+21, "valence_top_at": "zone-boundary point k = (0, 0, 0.5)", "distance_to_the_next_valence_band_eV": 0.0}, "ground_state": {"method": "r²SCAN+rVV10", "program": "dft", "energy_above_hull_meV_per_atom": 138, "magnetic_order": "none"}, "notes_on_the_results": {"notes": ["Electrons, whose edge lies at a point near k = (0.37, 0, −0.54): 4.82 mₑ along b, 10.1 along a and 140 normal to the ab plane, with a harmonic mean of 9.56. Their density-of-states mass, with all bands and valleys, is 7.66 mₑ. At the edge's own wavevector, the next band lies 0.11 eV higher. Among the states within 0.1 eV of the edge, that vertical distance falls to about 0.01 eV.", "The valence band comes within 0.02 eV of its top at a point near k = (0.37, 0, −0.54) too.", "The remaining notes are on the crystal's structure and ground state.", "Its volume ends 5% smaller than in the measured structure from which it began. The calculation leaves out thermal and zero-point expansion."], "on_the_method": {"known_error": "We have no test on crystals of molecules or on bands as narrow as its electrons' and holes', whose masses depend strongly on the functional, and whose real carriers often hop as small polarons."}}, "run_times": {"this_property": ["r²SCAN+rVV10 single point with band energies, 6 runs (68 atoms, 24 k-points): from 16 s (bands at 1 k-point) to 3.1 min (bands at 320 k-points) on 16 vCPUs (Intel Xeon), summing to 8.9 min.", "BoltzTraP2, band interpolation and Boltzmann transport (68 atoms, 6 bands, 310 irreducible k-points): 3 s on 4 vCPUs (Intel Xeon).", "Together these used 2.4 vCPU-hours."]}}